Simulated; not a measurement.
{"material": "amorphous Al₅₈B₂₃Si₁₉ oxide", "nominal_atomic_percent": {"Al": 22.35, "B": 8.86, "O": 61.46, "Si": 7.32}, "how_its_cells_were_made": "The learned potential PET-MAD-S 1.6 cooled 6 melts of about 101 atoms (starting temperature 3600 to 4000 K) at 100 to 110 K/ps, with its pressure corrected to DFT's, to 45% of their starting temperature, and then to 300 K in a few ps. VASP, in r²SCAN+rVV10 without spin, then relaxed each glass's atoms and volume at 0 K. Springs kept the hot anions from pairing. So fast a quench leaves more disorder than a real glass has, and the composition may really crystallise or unmix.", "cell": "Number 3 of 6. One cell's values scatter about the glass's.", "atoms_in_the_cell": {"Al": 23, "B": 9, "O": 62, "Si": 7}, "structure": {"method": "A learned potential's quench, last relaxed in r²SCAN+rVV10 by our DFT code.", "cubic_cell_side_angstrom": 10.586, "positions_angstrom": {"Al": [[2.21, 8.56, 3.7], [1.36, 1.63, 9.28], [3.25, 3.82, 5.55], [10.51, 0.21, 6.78], [5.34, 4.36, 8.12], [0.32, 4.74, 1.88], [8.85, 2.85, 5.33], [9.63, 7.64, 7.52], [3.22, 5.75, 2.55], [10.13, 4.41, 7.81], [8.85, 0.7, 9.96], [2.79, 5.37, 7.92], [2.51, 8.02, 0.73], [6.45, 7.37, 7.28], [0.82, 10.05, 2.03], [8.19, 0.45, 4.53], [7.81, 5.27, 6.33], [8.53, 5.65, 3.31], [7.01, 8.84, 3.37], [6.81, 1.04, 1.78], [10.46, 7.4, 4.11], [0.08, 9.29, 9.6], [3.85, 0.61, 2.32]], "B": [[2.56, 10.21, 5.93], [9.93, 2.02, 2.66], [3.77, 8.11, 7.83], [4.56, 9.78, 4.53], [7.44, 5.85, 0.65], [3.12, 10.45, 8.21], [0.95, 2.6, 6.39], [2.2, 5.99, 5.13], [8.33, 7.97, 5.16]], "O": [[7.39, 7.08, 5.81], [6.4, 9.08, 10.05], [6.33, 5.59, 7.35], [4.56, 5.86, 1.51], [5.46, 8.89, 4.29], [8.98, 2.03, 3.69], [8.28, 4.63, 4.71], [10.55, 7.43, 9.12], [10.46, 5.49, 0.4], [10.45, 3.47, 6.26], [10.43, 0.82, 2.25], [3.13, 6.99, 7.5], [10.27, 9.39, 7.81], [2.84, 1.91, 1.93], [8.21, 1.2, 8.42], [1.07, 9.09, 0.52], [5.08, 8.33, 7.54], [7.91, 9.31, 5.03], [7.8, 5.33, 1.83], [3.33, 0.23, 6.87], [1.25, 10.21, 5.75], [1.99, 2.59, 5.57], [1.73, 2.97, 10.3], [1.6, 7.18, 4.81], [2.57, 9.97, 2.56], [8.94, 9.43, 10.18], [8.4, 7.46, 3.7], [7.93, 1.42, 0.59], [0.46, 8.82, 3.28], [5.27, 0.05, 1.35], [3.16, 5.38, 4.29], [0.81, 1.71, 7.51], [3.85, 4.08, 7.21], [7.92, 3.44, 6.77], [6.45, 5.24, 10.48], [6.34, 3.11, 8.73], [4.26, 3.52, 0.52], [4.26, 5.27, 9.29], [2.14, 4.49, 1.85], [9.27, 5.84, 7.27], [2.83, 0.74, 9.17], [4.04, 8.6, 0.37], [10.33, 3.2, 2.18], [6.87, 1.55, 5.08], [2.16, 6.64, 10.33], [8.03, 6.98, 0.12], [3.02, 9.1, 8.45], [1.06, 5.08, 8.59], [6.3, 8.25, 1.9], [10.34, 5.84, 3.2], [9.33, 1.02, 5.81], [4.67, 3.12, 4.83], [7.53, 10.48, 2.93], [2.57, 7.36, 2.41], [7.9, 7.95, 8.24], [9.16, 3.54, 8.96], [3.28, 9.36, 5.0], [0.06, 0.57, 9.8], [1.94, 5.2, 6.18], [4.55, 0.55, 4.08], [9.69, 7.8, 5.68], [5.85, 2.18, 2.68]], "Si": [[7.79, 8.31, 9.85], [5.47, 9.06, 0.8], [2.74, 3.16, 0.95], [4.88, 5.0, 0.21], [7.86, 2.77, 8.32], [5.58, 1.98, 4.25], [0.73, 6.16, 9.84]]}}, "density": {"method": "The volume that VASP's r²SCAN+rVV10 gave after the learned potential's quench.", "known_error": "It was 4% from the measured density (root mean square) in 45 oxide glasses and dense films.", "g_per_cm3": 2.67}, "thermal_conductivity": {"method": "Calculated by the harmonic theory of Allen and Feldman, in r²SCAN+rVV10 without spin, by our plane-wave PAW DFT code. That relaxed the cell's atoms again at its volume, to 0.003 eV/Å, and found its force constants by perturbation theory, at 500 eV and Γ. They were interpolated to 4×4×4 wavevectors, with the long-ranged forces of the Born charges. A mode's diffusivity sums its couplings to the others by the heat flux, and we gave that sum's delta function a Gaussian's standard deviation of 1.6 meV, which is four spacings of the lower half of the modes. The modes have Bose–Einstein statistics, and the structure is frozen at every temperature. Anharmonicity, the long free paths of sound waves, any electrons' heat and a film's interfaces are left out.", "known_error": "It usually reads low, and it failed its check on films. For about 55 bulk oxide glasses at room temperature, it gave a median 0.8 of the measured value, and 0.65 to 1.1 for eight in ten. About a quarter of those were measured as diffusivities, which we multiplied by our own heat capacities. For 19 oxide and nitride films the median was 0.8 too, but that range was 0.5 to 1.6, and it predicted the changes between one laboratory's films no better than assuming none. In–Zn and In–Ga–Zn oxides read 0.45 to 0.75, and no oxide of Hf or Zr could be checked. Other temperatures are nearly unchecked, and the cold values can be much lower still, as Si₃N₄'s was at 100 K.", "at_300_k_w_per_m_k": 1.01, "along_x_y_and_z_at_300_k_w_per_m_k": [1.05, 1.04, 0.947], "by_temperature_w_per_m_k": {"100 K": 0.441, "150 K": 0.652, "200 K": 0.809, "250 K": 0.925, "300 K": 1.01, "400 K": 1.13, "500 K": 1.19, "600 K": 1.24}}, "dielectric_response": {"method": "Perturbation theory in r²SCAN+rVV10 by our DFT code, on a shifted 2×2×2 mesh, with the ions' part from the harmonic modes at Γ. One soft mode can dominate that part in a cell.", "known_error": "These weren't themselves checked against measurements. In 356 oxide cells both constants were a median 2% above those of a method in VASP, whose static constant erred by about 25% against measured oxides. That one was 1.6 to 1.8 times too high for five of nine films with much La or Zr, and only 0.4 to 0.6 of the four highest measured constants, those of Nb₂O₅, SrTa₂O₆, LaLuO₃ and a bismuth borate.", "electronic_dielectric_constant": 2.51, "static_dielectric_constant": 6.05, "mean_born_charges_e": {"Al": 2.76, "B": 2.19, "O": -1.69, "Si": 3.11}}, "run_times": ["r²SCAN+rVV10 relaxation, perturbation theory with a field and Allen–Feldman sums in our DFT code (101 atoms): 343 s on 16 vCPUs (AMD EPYC)."]}